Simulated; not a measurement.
{"material": "amorphous SiO₂/largely crystalline HfO₂ with an oxide layer of 75% Zr and 25% Y", "family": "dipole layers between amorphous silica and largely crystalline hafnia", "design": {"dopant": "Y", "codopant": "Zr", "share": 75}, "added_cations_1e14_per_cm2": {"Y": 1.81, "Zr": 5.44}, "method": "Learned potentials made this structure. NEP89 quenched the two films, and PET-MAD relaxed them, and then, with every mass set to 25 u, melted the middle of the stack at 5000 K, held it at 3200 K for 4.5 ps, cooled it to 1400 K in 9 ps and then to 100 K, and relaxed it. r²SCAN at 500 eV (PAW, Γ point, dipole correction) then relaxed it for up to 12 steps, towards 0.12 eV/Å. Atoms tagged 0 stayed where the potentials put them, and those tagged 2 moved as one body. The undoped stacks' and crystalline oxides' values were calculated beforehand in the DFT code, with the same PAW files. A threshold shift is the vacuum step of a blank, which is the same stack with a layer of HfO₂, less this stack's.", "check_against_measurements": "This method missed its check: for six elements, differences between mean shifts were 0.32 V off, where 0.25 was allowed and predicting no change gives 0.44. That supports a large change's direction, and not its size. The other quantities are unchecked. Measured with Y alone, in other stacks: −0.14 V for 0.1 nm of its oxide, and −0.22 V for 0.7 nm (Zheng et al., IEEE Transactions on Electron Devices, 2022). No measured shift was compared for Zr.", "limits": "There is no silicon channel, gate metal or fixed charge, and the layer was put at the interface by hand. The potentials have no explicit long-range electrostatics. PET-MAD's energies favour large dipoles more than r²SCAN's do, so it probably exaggerates differences between layers. The slab's free faces can set its gap. The melt's height is fixed by an assumed volume for each oxide, which the added thickness mostly repeats.", "note": "This is one small glass. Its step scatters from glass to glass by 0.6 to 1.2 V, depending on the layer, so only the mean of many is a prediction. A state's shares are as the DFT code divides it among the atoms, and another division would give other shares.", "zero_of_the_shifts": "The blank only adds HfO₂ to HfO₂, which should shift nothing, yet its vacuum step lies 0.26 ± 0.05 V from that of the stack with no layer, for an unknown cause. So the zero of these shifts is unsure by about that much, and those from the blank were mostly more negative than the measured ones. This layer's mean shift is negative from the blank and positive from the stack with no layer, so the calculation doesn't show which way it moves a threshold.", "threshold_shift_of_all_cells_V": {"mean": -0.12, "standard_error": 0.061, "cells": 127, "mean_from_the_stack_with_no_layer": 0.141}, "r2SCAN": {"vacuum_step_hafnia_less_silica_eV": -1.222, "slab_gap_eV": 4.095, "highest_filled_state_shares": {"Si": 0.0, "O": 0.95, "Hf": 0.05, "Zr": 0.0, "Y": 0.0}, "lowest_empty_state_shares": {"Si": 0.01, "O": 0.43, "Hf": 0.16, "Zr": 0.35, "Y": 0.05}, "threshold_shift_V": -0.322, "largest_force_left_eV_per_angstrom": 0.066, "dopants": {"Y": {"effective_coordination_number": 5.27, "oxygen_bond_angstrom": 2.202, "share_of_its_oxygens_on_Si": 0.27, "share_of_its_oxygens_on_Hf": 0.73}, "Zr": {"effective_coordination_number": 5.2, "oxygen_bond_angstrom": 2.064, "share_of_its_oxygens_on_Si": 0.46, "share_of_its_oxygens_on_Hf": 0.58}}, "Si_O_Si_bridges": 41, "oxygens_on_one_Si": 14, "O_O_bonds": 0}, "structure_from_the_learned_potentials": {"cell_angstrom": [10.5, 10.5, 29.0], "elements": "Si O Si Si Si O O O O Si O O Si O O O O O Si O O Si O O Si Si O Si O Si O O O O Si O O Si O Si O O O Si Si O Si Si Si O Si O O O Si O O O O O O O O Si O O O O O Si O O Hf O Hf O O O O O O Hf O O O Hf Hf O Hf O O Hf Hf Hf O O Hf O Hf O O Hf Hf Hf O Hf O O O Hf O O Hf Hf Hf O O O O O O Hf O O Hf O O O O O O O O O O Hf O O Hf Hf O O O O Zr Y O O O O O O O Zr Zr O O O O O O Zr O O Zr Y Zr", "tags": "00001001110001000001110011011001110110111000011011000011100110111100100022121212221221212222211121112112212222112212212112211122222111111211111111111111111111111111111", "positions_angstrom": [[8.664, 9.329, 6.166], [10.185, 8.838, 6.105], [7.684, 6.596, 6.019], [7.259, 2.282, 8.445], [8.359, 9.062, 11.346], [2.057, 10.131, 6.087], [5.978, 1.662, 7.651], [6.103, 4.211, 12.377], [3.708, 5.34, 12.676], [2.872, 2.355, 9.049], [9.453, 3.037, 5.172], [3.985, 9.291, 7.562], [4.941, 5.082, 6.192], [2.058, 9.541, 10.476], [10.035, 4.465, 7.421], [1.264, 8.725, 8.15], [8.048, 9.364, 7.686], [1.68, 3.224, 8.218], [7.469, 8.053, 8.485], [7.047, 9.313, 12.251], [3.347, 7.526, 9.355], [1.489, 2.466, 13.452], [6.226, 5.941, 5.676], [8.746, 0.332, 5.555], [5.289, 4.441, 9.137], [5.184, 5.474, 11.988], [8.416, 2.32, 7.329], [8.368, 1.431, 11.206], [4.126, 3.328, 9.29], [5.539, 1.998, 6.105], [4.389, 0.881, 5.835], [9.405, 2.67, 10.986], [0.934, 7.231, 10.39], [7.482, 1.47, 9.836], [3.386, 0.126, 6.876], [2.891, 1.501, 10.479], [0.395, 4.635, 9.943], [2.026, 5.938, 6.039], [9.126, 10.476, 11.111], [3.705, 0.481, 13.594], [6.767, 3.769, 8.944], [6.88, 1.986, 5.182], [7.811, 8.13, 5.418], [4.512, 8.522, 8.863], [0.859, 4.606, 8.335], [0.5, 3.759, 18.156], [3.384, 10.444, 10.727], [1.22, 8.806, 6.529], [10.471, 3.811, 11.279], [5.205, 5.491, 10.361], [9.922, 4.499, 5.792], [8.8, 5.603, 5.397], [1.813, 5.718, 7.64], [5.887, 7.891, 8.344], [9.073, 4.881, 13.996], [4.674, 1.747, 13.617], [3.06, 3.37, 19.526], [4.932, 5.23, 7.796], [3.539, 5.602, 5.574], [3.898, 10.181, 12.224], [9.377, 7.669, 16.239], [0.9, 5.006, 5.276], [4.639, 9.772, 9.91], [1.86, 8.211, 9.556], [8.033, 8.203, 9.995], [9.891, 4.907, 12.441], [4.967, 3.49, 5.881], [1.839, 7.519, 5.786], [1.259, 3.14, 11.993], [8.409, 1.913, 5.758], [7.998, 6.759, 7.633], [3.024, 1.074, 8.12], [6.274, 5.256, 22.302], [7.386, 3.507, 22.012], [2.398, 1.613, 18.662], [10.107, 0.004, 21.814], [4.463, 5.101, 18.154], [7.716, 1.758, 23.826], [6.134, 1.757, 20.192], [4.907, 1.754, 23.778], [10.106, 3.5, 21.81], [3.61, 0.004, 23.401], [8.953, 8.757, 18.923], [2.138, 0.003, 22.009], [7.387, 0.009, 22.012], [7.914, 8.786, 17.039], [1.022, 1.754, 22.291], [5.932, 5.236, 20.208], [1.024, 8.754, 22.294], [2.466, 8.755, 23.824], [2.465, 1.756, 23.817], [8.862, 3.504, 23.399], [1.024, 5.253, 22.292], [5.07, 3.404, 19.536], [8.894, 1.776, 19.149], [6.496, 6.979, 17.745], [6.275, 8.758, 22.3], [2.287, 8.276, 16.586], [5.238, 7.008, 19.529], [6.578, 3.578, 17.85], [4.858, 0.007, 21.818], [2.243, 8.76, 18.607], [9.83, 3.637, 19.725], [8.861, 0.006, 23.401], [7.718, 5.255, 23.828], [7.542, 1.827, 17.516], [10.16, 1.755, 23.77], [4.908, 5.255, 23.776], [2.136, 7.004, 22.01], [6.272, 1.757, 22.301], [0.746, 6.994, 18.2], [6.479, 8.488, 15.422], [3.61, 7.003, 23.402], [3.608, 3.504, 23.401], [10.083, 0.032, 19.625], [10.105, 7.003, 21.81], [4.908, 8.754, 23.774], [0.732, 5.28, 20.25], [2.465, 5.254, 23.822], [3.148, 10.37, 19.525], [0.775, 8.739, 20.187], [8.864, 7.004, 23.402], [7.718, 8.76, 23.827], [0.81, 1.734, 20.15], [9.89, 6.98, 19.7], [1.722, 6.779, 14.203], [4.857, 7.004, 21.817], [10.16, 5.252, 23.767], [4.857, 3.504, 21.818], [2.137, 3.506, 22.005], [10.16, 8.749, 23.77], [4.431, 6.561, 15.718], [6.022, 8.734, 20.171], [4.469, 8.982, 17.981], [9.273, 2.383, 16.498], [3.215, 5.326, 14.599], [8.81, 5.324, 19.436], [7.386, 7.008, 22.017], [5.207, 0.03, 19.427], [5.82, 5.263, 16.835], [1.94, 5.201, 16.415], [3.246, 7.136, 19.392], [8.662, 10.285, 15.9], [8.146, 6.172, 14.017], [6.149, 2.963, 13.898], [2.248, 5.233, 18.643], [2.178, 3.566, 14.424], [2.02, 2.054, 16.781], [6.836, 10.474, 17.986], [6.898, 1.791, 15.535], [0.082, 2.227, 14.244], [8.206, 3.573, 14.224], [3.936, 9.973, 14.818], [0.712, 6.923, 16.082], [4.387, 8.55, 16.07], [0.934, 10.432, 18.222], [7.75, 1.546, 12.717], [2.179, 1.036, 13.492], [4.477, 1.672, 18.342], [5.152, 4.26, 15.145], [9.185, 8.105, 12.406], [0.681, 3.325, 16.171], [5.78, 6.853, 12.608], [10.217, 5.076, 15.128], [8.728, 1.402, 14.733], [0.483, 6.94, 12.354], [7.135, 7.834, 13.588]]}, "structure_after_r2SCAN": {"cell_angstrom": [10.5, 10.5, 29.0], "elements": "Si O Si Si Si O O O O Si O O Si O O O O O Si O O Si O O Si Si O Si O Si O O O O Si O O Si O Si O O O Si Si O Si Si Si O Si O O O Si O O O O O O O O Si O O O O O Si O O Hf O Hf O O O O O O Hf O O O Hf Hf O Hf O O Hf Hf Hf O O Hf O Hf O O Hf Hf Hf O Hf O O O Hf O O Hf Hf Hf O O O O O O Hf O O Hf O O O O O O O O O O Hf O O Hf Hf O O O O Zr Y O O O O O O O Zr Zr O O O O O O Zr O O Zr Y Zr", "tags": "00001001110001000001110011011001110110111000011011000011100110111100100022121212221221212222211121112112212222112212212112211122222111111211111111111111111111111111111", "positions_angstrom": [[8.664, 9.329, 6.166], [10.185, 8.838, 6.105], [7.684, 6.596, 6.019], [7.259, 2.282, 8.445], [8.381, 9.123, 11.291], [2.057, 10.131, 6.087], [5.978, 1.662, 7.651], [6.176, 4.306, 12.328], [3.735, 5.38, 12.565], [2.876, 2.354, 9.055], [9.453, 3.037, 5.172], [3.985, 9.291, 7.562], [4.941, 5.082, 6.192], [2.062, 9.525, 10.482], [10.035, 4.465, 7.421], [1.264, 8.725, 8.15], [8.048, 9.364, 7.686], [1.68, 3.224, 8.218], [7.469, 8.053, 8.485], [7.051, 9.398, 12.154], [3.347, 7.526, 9.351], [1.481, 2.529, 13.312], [6.226, 5.941, 5.676], [8.746, 0.332, 5.555], [5.294, 4.438, 9.126], [5.221, 5.538, 11.922], [8.416, 2.32, 7.329], [8.36, 1.456, 11.162], [4.126, 3.331, 9.302], [5.539, 1.998, 6.105], [4.389, 0.881, 5.835], [9.338, 2.732, 10.913], [0.907, 7.23, 10.338], [7.452, 1.44, 9.815], [3.386, 0.126, 6.876], [2.91, 1.486, 10.477], [0.348, 4.695, 9.901], [2.026, 5.938, 6.039], [9.17, 10.528, 11.062], [3.694, 0.587, 13.51], [6.771, 3.765, 8.942], [6.88, 1.986, 5.182], [7.811, 8.13, 5.418], [4.512, 8.522, 8.863], [0.859, 4.606, 8.335], [0.574, 3.843, 17.973], [3.389, 10.428, 10.727], [1.22, 8.806, 6.529], [10.411, 3.862, 11.214], [5.24, 5.532, 10.302], [9.922, 4.499, 5.792], [8.8, 5.603, 5.397], [1.813, 5.718, 7.64], [5.887, 7.891, 8.344], [9.036, 4.95, 13.911], [4.638, 1.866, 13.397], [3.136, 3.465, 19.297], [4.932, 5.23, 7.796], [3.539, 5.602, 5.574], [3.889, 10.144, 12.23], [9.414, 7.75, 16.071], [0.9, 5.006, 5.276], [4.644, 9.768, 9.91], [1.863, 8.209, 9.544], [8.058, 8.211, 9.98], [9.854, 4.958, 12.372], [4.967, 3.49, 5.881], [1.839, 7.519, 5.786], [1.226, 3.178, 11.85], [8.409, 1.913, 5.758], [7.998, 6.759, 7.633], [3.024, 1.074, 8.12], [6.351, 5.353, 22.092], [7.463, 3.603, 21.802], [2.477, 1.707, 18.434], [10.184, 0.101, 21.604], [4.537, 5.257, 17.972], [7.794, 1.854, 23.616], [6.216, 1.863, 19.964], [4.985, 1.85, 23.568], [10.183, 3.596, 21.6], [3.687, 0.1, 23.191], [9.03, 8.846, 18.75], [2.215, 0.1, 21.799], [7.465, 0.105, 21.803], [7.946, 8.856, 16.9], [1.1, 1.85, 22.081], [6.002, 5.338, 20.009], [1.101, 8.85, 22.084], [2.543, 8.851, 23.614], [2.542, 1.853, 23.607], [8.939, 3.6, 23.189], [1.101, 5.349, 22.082], [5.139, 3.519, 19.333], [8.963, 1.866, 18.985], [6.596, 7.078, 17.568], [6.352, 8.854, 22.09], [2.338, 8.353, 16.409], [5.284, 7.104, 19.333], [6.627, 3.707, 17.678], [4.935, 0.103, 21.608], [2.3, 8.849, 18.424], [9.905, 3.721, 19.533], [8.938, 0.103, 23.191], [7.796, 5.351, 23.618], [7.546, 1.933, 17.401], [10.237, 1.851, 23.561], [4.986, 5.352, 23.567], [2.214, 7.1, 21.8], [6.349, 1.854, 22.092], [0.804, 7.08, 18.013], [6.493, 8.61, 15.3], [3.688, 7.099, 23.192], [3.685, 3.6, 23.191], [10.159, 0.131, 19.424], [10.182, 7.099, 21.6], [4.985, 8.85, 23.564], [0.797, 5.376, 20.049], [2.542, 5.35, 23.613], [3.215, 10.465, 19.313], [0.85, 8.836, 19.985], [8.941, 7.101, 23.192], [7.795, 8.857, 23.618], [0.902, 1.821, 19.94], [9.952, 7.062, 19.51], [1.773, 6.855, 14.071], [4.934, 7.101, 21.608], [10.237, 5.348, 23.557], [4.934, 3.601, 21.609], [2.214, 3.602, 21.796], [10.237, 8.846, 23.56], [4.503, 6.657, 15.532], [6.093, 8.827, 19.972], [4.54, 9.037, 17.806], [9.282, 2.454, 16.375], [3.258, 5.38, 14.486], [8.894, 5.405, 19.221], [7.463, 7.104, 21.808], [5.269, 0.118, 19.244], [5.889, 5.383, 16.643], [1.985, 5.278, 16.24], [3.292, 7.236, 19.221], [8.711, 10.325, 15.727], [8.077, 6.219, 13.959], [6.143, 3.012, 13.815], [2.317, 5.332, 18.453], [2.168, 3.647, 14.256], [2.059, 2.132, 16.562], [6.906, 10.55, 17.83], [6.899, 1.837, 15.431], [0.075, 2.307, 14.103], [8.198, 3.63, 14.164], [3.946, 10.217, 14.827], [0.749, 7.012, 15.925], [4.408, 8.654, 15.9], [1.0, 10.518, 18.013], [7.737, 1.582, 12.66], [2.156, 1.093, 13.356], [4.558, 1.763, 18.13], [5.124, 4.301, 15.042], [9.18, 8.176, 12.377], [0.702, 3.405, 16.004], [5.772, 6.946, 12.514], [10.21, 5.166, 15.01], [8.746, 1.456, 14.627], [0.476, 6.994, 12.304], [7.134, 7.918, 13.495]]}, "run_times": ["melt and quench of 2 cells with the learned potential PET-MAD, 64 runs (167 atoms): 2,131 to 6,857 s each on 4 vCPUs (AMD EPYC, Intel Xeon).", "r²SCAN relaxation, 127 runs (167 atoms): 118 to 1,053 s each on 16 vCPUs (AMD EPYC, Intel Xeon).", "HSE06 single point, 4 runs (167 atoms): 379 to 1,100 s each on 16 vCPUs (AMD EPYC)."]}